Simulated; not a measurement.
{"formula": "La8Bi3AsTe4", "space_group": "R-3m", "property": "plasma frequency and Fermi velocity", "method": {"name": "r²SCAN+rVV10", "program": "The DFT code and BoltzTraP2 26.3.1", "known_error": "In our tests on 28 metals, its plasma frequencies missed the measured ones by 13% in the median and were mostly too high, most of all in the magnets Fe and FeSn, at 1.7 and 2.6 times the measured."}, "notes": ["BoltzTraP2 interpolated the bands from 6181 irreducible k-points. The sums over the Fermi surface are at 300 K, without spin–orbit coupling. The plasma frequency is Drude's, unscreened. All electrons are taken to have one mean free path λ, which isn't calculated. Correlations that make electrons heavier are left out."], "values": {"plasma_frequency_eV": 3.2, "rms_fermi_velocity_1e5_m_per_s": 5.48, "resistivity_times_mean_free_path_1e-16_ohm_m2": 27.5, "lowest_plasma_frequency_eV": 3.18, "highest_plasma_frequency_eV": 3.25, "resistivity_times_mean_free_path_along_best_axis_1e-16_ohm_m2": 27.0, "resistivity_times_mean_free_path_along_worst_axis_1e-16_ohm_m2": 27.7}, "structure": {"cell": {"a": 9.194, "c": 22.435}, "sites": [["La", "6c", 0, 0, 0.2496], ["La", "18h", 0.16, 0.84, 0.5797], ["Bi", "9d", 0.5, 0, 0.5], ["As", "3b", 0, 0, 0.5], ["Te", "3a", 0, 0, 0], ["Te", "9e", 0.5, 0, 0]], "relaxed_in": "r²SCAN+rVV10", "starting_structure": "a calculated one from the Alexandria database"}, "ground_state": {"method": "r²SCAN+rVV10", "program": "dft", "energy_above_hull_meV_per_atom": 16, "magnetic_order": "none"}, "notes_on_the_results": {"notes": ["The plasma frequency is 3.18 eV in the ab plane and 3.25 along c, with a root mean square of 3.20. On their own k-mesh, these sums have 0.45 states per eV and atom at the Fermi level.", "The resistivity times λ is 27.7 × 10⁻¹⁶ Ω m² in the ab plane and 27.0 along c, with a harmonic mean of 27.5."]}, "run_times": {"this_property": ["r²SCAN+rVV10 single point with band energies, 18 runs (16 atoms, 108 k-points): from 19 s (bands at 44 k-points) to 3.4 min (bands at 1,236 k-points) on 16 vCPUs, summing to 33 min.", "BoltzTraP2, band interpolation and Boltzmann transport, 6 runs (16 atoms): from 3 s (6 bands, 19 irreducible k-points) to 32 s (7 bands, 2,255 irreducible k-points) on 4 vCPUs (AMD EPYC), summing to 55 s.", "BoltzTraP2, band interpolation and Boltzmann transport (16 atoms, 7 bands, 6,181 irreducible k-points): 2.6 min on 32 vCPUs (Intel Xeon).", "Together these used 10 vCPU-hours."]}}